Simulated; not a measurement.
{"formula": "Fr2NaInCl6", "space_group": "Fm-3m", "property": "refractive index and optical absorption", "method": {"name": "r²SCAN+rVV10 by independent particles, moved to HSE06's gap, without excitons, local fields, phonons or spin–orbit coupling", "program": "dft", "known_error": "In our tests on 54 crystals with direct gaps over 1.2 eV, it missed the refractive index measured below the gap by 3% on average, while Abbe numbers were about a quarter too high, and absorption near the edge was often only half the measured."}, "notes": ["The onsets rest on HSE06's gap, which is too narrow in such halides, and leave out excitons, which lower a real edge and so take back part of that error. In our tests on five, that gap lay from 1.5 eV under the measured edge of absorption to 0.3 above it.", "The remaining notes are on the crystal's structure and ground state.", "Nearly all the compounds of Fr from which the hull is built are copies of like elements' compounds, so a missing competing phase is likelier than usual.", "The gap of a halide in r²SCAN+rVV10 is typically 25 to 35% too narrow, by our tests."], "structure": {"cell": {"a": 10.538}, "sites": [["Fr", "8c", 0.25, 0.25, 0.25], ["Na", "4a", 0, 0, 0], ["In", "4b", 0.5, 0.5, 0.5], ["Cl", "24e", 0.2604, 0, 0]], "relaxed_in": "r²SCAN+rVV10", "starting_structure": "a guess, made by putting other elements into another crystal's structure, with its cell estimated from like compounds, by learned potentials and a fit to DFT's volumes"}, "values": {"refractive_index_at_long_wavelengths": 1.74, "electronic_permittivity": 3.01, "refractive_index_at_589_nm": 1.76, "abbe_number": 42, "onset_of_direct_absorption_at_1_per_μm_eV": 4.78, "onset_above_band_gap_eV": 0.25, "onset_of_direct_absorption_at_10_per_μm_eV": 5.73, "direct_absorption_at_589_nm_per_μm": 0, "efficiency_of_an_ideal_solar_cell_0.5_μm_thick_by_direct_absorption_percent": 0.0}, "ground_state": {"method": "r²SCAN+rVV10", "program": "dft", "energy_above_hull_meV_per_atom": 0, "magnetic_order": "none"}, "notes_on_the_results": {"notes": ["Every transition is moved up by 0.81 eV, which makes the least direct gap 4.53 eV, as in HSE06. That is also its band gap.", "The transition across r²SCAN+rVV10's least direct gap, at Γ, is forbidden or nearly so: its Kane energy 2|p|²/m is under 0.01 eV. The first transition at that point whose mean Kane energy is 1 eV or more lies 0.23 eV higher.", "Up to 12 eV, the mean ε₂, smoothed by 0.1 eV, has 5 peaks, of which the lowest in energy and the most prominent are 0.73 at 5.9 eV, 2.9 at 8.2 eV, 4.5 at 9.4 eV and 4.6 at 10.3 eV."]}, "run_times": {"this_property": ["HSE06 single point with band energies (10 atoms, 16 k-points, bands at 2 k-points): 19 s on 16 vCPUs (Intel Xeon).", "r²SCAN+rVV10 single point with independent-particle optics, 2 runs (10 atoms, 4×4×4 k-mesh): 35 s (1 k-point for the optics, 26 empty bands) and 2.7 min (52 empty bands, k·p interpolation between the k-points) on 4 vCPUs (Intel Xeon).", "Together these used 18 vCPU-minutes."]}}